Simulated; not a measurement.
{"formula": "CuMgVO4", "space_group": "Cmcm", "property": "point defect", "of": {"defect": "V vacancy"}, "method": {"name": "r²SCAN supercell at one k-point, searched from several starting structures in PBEsol, corrected for its size, and set against HSE06's band edges", "program": "VASP 6.6.1, with our DFT code for the band edges and the permittivity, and pydefect 0.10.1 for the correction"}, "notes": ["Charges from +1 to −5 were calculated, in a supercell of 84 atoms whose images lie 9.6 Å apart. There, at one mean-value k-point, away from Γ, VASP relaxed 49 defect structures with PBEsol, and then, with r²SCAN, the best at each charge that the defect held. A relaxation stops, often at its first step in the second functional, once it is predicted to gain under 4 meV more in the first or 8 meV in the second, and that gain is counted. One that runs out of steps may have up to 50 meV left. The size correction (after Kumagai and Oba) uses a static permittivity of 9.6 to 16.5 by axis.", "At a charge of −3 or above, the vacancy's holes can bond the anions around it in many ways. So further starting structures brought those anions together, or moved one towards the empty site. The most promising new structures, if any, were also relaxed in r²SCAN, and count where it finds them clearly lower. A still lower one isn't ruled out.", "The remaining notes are on the crystal's structure and ground state.", "r²SCAN binds monovalent Cu in oxides too weakly against divalent Cu and the metal, by about 0.1 eV for each Cu atom in our test against measurement. So it makes Cu₂O unstable against CuO and Cu, though the real one is stable.", "r²SCAN puts Cu's and Ag's filled d levels too high, so such a compound's gap is typically 0.8 to 1.5 eV too narrow, and can close."], "structure": {"cell": {"a": 5.7, "b": 8.624, "c": 6.246}, "sites": [["Cu", "4c", 0, 0.3362, 0.25], ["Mg", "4a", 0, 0, 0], ["V", "4c", 0, 0.6436, 0.25], ["O", "8f", 0, 0.2412, 0.5299], ["O", "8g", 0.2479, 0.0231, 0.25]], "relaxed_in": "r²SCAN", "starting_structure": "a calculated one from the Materials Project"}, "values": {"host_band_gap_eV": 2.64, "stable_charges": null, "transition_levels": [{"charges": "0/-1", "above_valence_band_eV": null, "below_conduction_band_eV": null}, {"charges": "-1/-2", "above_valence_band_eV": null, "below_conduction_band_eV": null}, {"charges": "-2/-3", "above_valence_band_eV": null, "below_conduction_band_eV": null}], "formation_energy_with_fermi_level_at_valence_band_top_eV": {"0": null, "-1": null, "-2": null, "-3": 6.5}, "formation_energy_with_fermi_level_in_mid_gap_eV": null, "growth_for_these_energies": {"favours_the_defect": "most", "chemical_potentials_from_elements_at_0_K_eV": {"V": -5.14}, "in_equilibrium_with": ["the phases into which the crystal would decompose, in its place", "elemental Cu", "solid CuO from the Materials Project", "solid Mg₂V₂O₇ from the Materials Project", "solid Mg₃V₂O₈ from the Materials Project"]}, "opposite_growth": {"chemical_potentials_from_elements_at_0_K_eV": {"V": -4.99}, "in_equilibrium_with": ["the phases into which the crystal would decompose, in its place", "elemental Cu", "solid CuO from the Materials Project", "solid Cu₂V₂O₇ from the Materials Project"], "adds_to_formation_energy_eV": 0.16}, "unpaired_electrons": {"-1": 4, "-2": 3, "-3": 2}}, "ground_state": {"method": "r²SCAN", "program": "our DFT code", "energy_above_hull_meV_per_atom": 19, "magnetic_order": "none"}, "notes_on_the_results": {"notes": ["Aligned by the mean electrostatic potential, HSE06's valence-band top lies 0.94 eV below r²SCAN's, and its conduction-band bottom 0.35 eV above r²SCAN's, whose gap is 1.35 eV with the supercell's settings. Unless it is said below, a deep level stays put while those edges move, so its depth changes by that edge's shift.", "The level (0/−1) isn't given: a further hole may well be held like the one before it, but this method can't show how deeply. It isn't known whether the defect can turn positive.", "At a charge of −3, with two unpaired electrons and 50% of the atoms' spin on two Cu, one Cu atom nearby moves 1.6 Å towards the site, and then has 5 O at 1.91 to 2.18 Å, while 2 other Cu atoms move 1.2 to 1.5 Å towards the site. At a charge of −2, with three unpaired electrons and 73% of the atoms' spin on three Cu and two O, one Cu atom nearby moves 1.6 Å towards the site, and then has 6 O at 1.97 to 2.37 Å, while 2 other Cu atoms move 1.1 to 1.6 Å towards the site. At a charge of −1, with four unpaired electrons and 66% of the atoms' spin on three Cu and two O, one Cu atom nearby moves 1.6 Å towards the site, and then has 6 O at 1.96 to 2.37 Å, while one other Cu atom moves 1.6 Å towards the site.", "These energies put the crystal 19 meV per atom above its competing phases of other formulas, which is within the functional's error, so it is taken as level with them, which narrows the chemical potentials' range or fixes them.", "The following capture's numbers are only for information, and aren't settled, since the energy of one of its two charges isn't. At a charge of −2 the defect can capture a hole from the valence-band top, which frees 1.58 eV. The energy that the atoms then give to phonons is uncertain, since before they move the captured carrier may lie partly in a band, so it isn't given, and nor is what follows from it. Any error in HSE06's gap passes into these energies. The hole is taken from its band's edge, though by this method it first traps itself in this crystal, by 0.19 eV, which would lower the zero-phonon line by as much.", "This method gives each carrier all of its band edge's move from r²SCAN to HSE06, or none of it, though a carrier may really take a part. Carriers that several atoms near the defect share are given none, which may leave the calculated state too low at a charge of +1, −1 and −2. Carriers in a wide orbital are given all of it, which raises the calculated state by 0.4 eV at a charge of −4, and may be too much. So the energy at a charge of +1, −1, −2 or −4 turns on that, and isn't settled. That leaves the list of stable charges, the formation energy in mid-gap and the levels (0/−1), (−1/−2) and (−2/−3) unsettled.", "These further numbers aren't settled. By r²SCAN's own states, at +1, 0, −1, −2, −3, −4 and −5, (0/−1) lies 1.83 eV inside the valence band.", "These numbers aren't settled, and are only for information. The charges that came out stable are 0, −1, −2 and −3. With the Fermi level at the valence-band top, the formation energy came out at 4.31 eV at a charge of +1, 2.40 eV or less at 0, 2.60 eV at −1, 4.18 eV at −2, 9.53 eV at −4 and 12.40 eV at −5. A bound isn't a run's energy, but that of the next charge with a weakly bound carrier added. Counted from the valence-band top, the runs put the level (−1/−2) at 1.58 eV and the level (−2/−3) at 2.32 eV. In mid-gap the formation energy came out at 1.28 eV.", "O₂ is taken as no richer than at 1000 K and 1 bar, and all else is at 0 K. With the Fermi level less than 0.47 eV below the conduction-band bottom its energy is below zero, so it would form until it had pushed the Fermi level back.", "The size correction reaches 1.8 eV, so the energy at a charge of −3 is less sure. By this method, the last electron at a charge of −3 is bound hardly more deeply, if at all, than one that traps itself in the perfect crystal, which gains 0.24 eV with its self-interaction avoided. So it may belong or pass to the host, and that charge may not be stable. Each charge's spin was chosen at a k-point that splits degenerate levels, and in PBEsol unless another came close there, so a higher one may be the true one. Only the nearest neighbours are listed, so longer bonds may be left out. In such a compound of V, HSE06's gap may be too wide as well as too narrow, and the levels' depths err with it. The edges' error also passes into the formation energies of charged states, and of those with a shallow or localised carrier."], "on_the_method": {"known_error": "This sort of defect wasn't checked systematically, but donors' levels deeper than 0.1 eV were 0.4 eV from measured ones on average, and anion vacancies' 0.6 eV; formation energies were 0.5 eV off for Schottky and Frenkel pairs, nearly all in halides, and a like calculation of neutral oxygen vacancies was 0.8 eV off."}}, "run_times": {"this_property": ["Our DFT code, r²SCAN single point (14 atoms, 60 k-points): 9 s on 4 vCPUs (AMD EPYC).", "Our DFT code, HSE06 single point with band energies (14 atoms, 180 k-points, bands at 3 k-points): 1.7 min on 16 vCPUs (AMD EPYC).", "Our DFT code, r²SCAN single point with band energies (14 atoms, 180 k-points, bands at 4 k-points): 14 s on 4 vCPUs (AMD EPYC).", "Our DFT code, r²SCAN DFPT Γ-point phonons, permittivity and Born charges with their ground state (14 atoms, 128 k-points, further k-points of its own for the field's response): 36 s on 16 vCPUs (AMD EPYC).", "pydefect, finite-size charge corrections, 57 runs: 2 to 3 s each on 4 vCPUs, summing to 2.3 min.", "Its runs, timed or not, include those on the perfect crystal, and any on an element, but not those behind its hull of competing phases."]}}